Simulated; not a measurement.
{"formula": "CaCu4In", "space_group": "F-43m", "property": "surface energy and work function", "of": {"face": "(1 0 0)", "termination": "half a plane of Ca, with 2 Cu at 0.89 Å beneath it as cut"}, "method": {"name": "r²SCAN on a slab", "program": "dft", "known_error": "In our r²SCAN tests, work functions were 0.2 eV too low on average and up to 0.7 (37 faces of 16 crystals), and five elements' mean surface energies within 21% of measurement; compounds' are untested."}, "notes": ["The surface stress is rough: in our test on one face of a metal, it went from 0.8 to 1.9 N/m with the mesh and the thickness.", "The cut leaves half of one plane on each side, and a face that ends in a whole plane can have very different values.", "The cut breaks 23.2 Ca–Cu (2.98 Å), 15.5 Cu–Cu (2.53 Å), 15.5 Cu–In (2.98 Å) and 7.7 Ca–In (3.11 Å) bonds per nm², for the two new faces together.", "The slab is bare and stoichiometric. A learned potential (PET-OMat) chose its cut and starting positions, from which r²SCAN relaxed it. A reconstruction may have been missed, and no other thickness was tried."], "structure": {"cell": {"a": 7.186}, "sites": [["Ca", "4a", 0, 0, 0], ["Cu", "16e", 0.6243, 0.6243, 0.6243], ["In", "4c", 0.25, 0.25, 0.25]], "relaxed_in": "r²SCAN", "starting_structure": "a calculated one from the Materials Project", "slab": {"atoms": 48, "thickness_A": 14.4, "surface_cell": {"a": 7.19, "b": 7.19, "gamma": 90.0}}}, "values": {"surface_energy_J_per_m2": 1.22, "work_function_eV": 2.86, "tensile_surface_stress_averaged_over_directions_N_per_m": 1.5, "outer_atoms_move_out_from_slab_middle_A": {"Ca": -0.02}}, "ground_state": {"method": "r²SCAN", "program": "dft", "energy_above_hull_meV_per_atom": 22, "magnetic_order": "none"}, "notes_on_the_results": {"notes": ["Another cut of this face gives 1.25 J/m², as the mean of its two sides."]}, "run_times": {"this_property": ["The learned potential PET-OMat, first guess at the structure, which DFT may not use (6 atoms): 8 s on 4 vCPUs (AMD EPYC).", "The learned potential PET-OMat, screening and relaxations of candidate slabs, 3 runs (at most 112 atoms): from 32 s (1 face) to 1.9 min (7 faces) on 16 vCPUs (Intel Xeon), summing to 3.1 min.", "r²SCAN relaxation in a fixed cell, 5 runs (cell with vacuum): from 23 s (24 atoms, 64 k-points, 4 steps) to 66 s (30 atoms, 48 k-points, 4 steps) on 16 vCPUs (AMD EPYC), summing to 4.1 min.", "r²SCAN single point, 6 runs: from 22 s (24 atoms, 121 k-points, cell with vacuum) to 61 s (30 atoms, 88 k-points, cell with vacuum) on 16 vCPUs (AMD EPYC), summing to 4.6 min.", "r²SCAN single point, 3 runs (6 atoms): from 57 s (1,936 k-points) to 1.8 min (2,288 k-points) on 4 vCPUs (AMD EPYC), summing to 3.8 min.", "Together these used 3.4 vCPU-hours.", "These runs were for 5 cuts of its faces together."]}}